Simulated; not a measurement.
{"formula": "Sn5(BF4)F9", "space_group": "P2_1/c", "property": "point defect", "of": {"defect": "Co on Sn's site", "site": ["Sn", "4e", 0.1251, 0.5961, 0.5054]}, "method": {"name": "r²SCAN+rVV10 supercell at one k-point, searched from several starting structures in PBEsol, corrected for its size, and set against HSE06's band edges", "program": "VASP 6.6.1, with our DFT code for the band edges and the permittivity, and pydefect 0.10.1 for the correction", "known_error": "Twenty-nine levels of Ti to Cu, nearly all in tetrahedral semiconductors, were 0.2 eV from measured ones on average, but both in gaps of over 3.5 eV were 0.8 too high; formation energies were 0.5 eV off for Schottky and Frenkel pairs, nearly all in halides, and a like calculation of neutral oxygen vacancies was 0.8 eV off."}, "notes": ["Only the nearest neighbours are listed, so longer bonds may be left out.", "The remaining notes are on the crystal's structure and ground state.", "The gap of a halide in r²SCAN+rVV10 is typically 25 to 35% too narrow, by our tests."], "caution": "Some of these results are doubtful; see the notes after them.", "structure": {"cell": {"a": 13.453, "b": 7.546, "c": 13.801, "beta": 119.36}, "sites": [["Sn", "4e", 0.0517, 0.109, 0.3423], ["Sn", "4e", 0.1251, 0.5961, 0.5054], ["Sn", "4e", 0.2348, 0.084, 0.6811], ["Sn", "4e", 0.2982, 0.6096, 0.8183], ["Sn", "4e", 0.3791, 0.16, 0.9984], ["B", "4e", 0.4237, 0.6989, 0.1328], ["F", "4e", 0.0132, 0.1396, 0.9541], ["F", "4e", 0.078, 0.0908, 0.6834], ["F", "4e", 0.1179, 0.0162, 0.5026], ["F", "4e", 0.1452, 0.6229, 0.8242], ["F", "4e", 0.1934, 0.0307, 0.1639], ["F", "4e", 0.2017, 0.6952, 0.176], ["F", "4e", 0.2266, 0.1545, 0.0014], ["F", "4e", 0.2713, 0.1677, 0.3666], ["F", "4e", 0.3038, 0.5249, 0.3711], ["F", "4e", 0.3645, 0.6373, 0.6088], ["F", "4e", 0.3555, 0.5749, 0.0509], ["F", "4e", 0.445, 0.6388, 0.2362], ["F", "4e", 0.4741, 0.2244, 0.3688]], "relaxed_in": "r²SCAN+rVV10", "starting_structure": "a calculated one from the Materials Project"}, "values": {"stable_charges": null, "transition_levels": null, "formation_energy_with_fermi_level_at_valence_band_top_eV": null, "formation_energy_with_fermi_level_in_mid_gap_eV": null}, "ground_state": {"method": "r²SCAN+rVV10", "program": "our DFT code", "energy_above_hull_meV_per_atom": 0, "magnetic_order": "none"}, "notes_on_the_results": {"notes": ["Charges from +3 to −3 were calculated, in a supercell of 152 atoms whose images lie 13.8 Å apart. There, at one mean-value k-point, away from Γ, VASP relaxed 43 defect structures with PBEsol, and then, with r²SCAN+rVV10, the best at each charge that the defect held. A relaxation stops, often at its first step in the second functional, once it is predicted to gain under 4 meV more in the first or 8 meV in the second, and that gain is counted. One that runs out of steps may have up to 50 meV left. The size correction (after Kumagai and Oba) uses a static permittivity of 10.8 to 17.4 by axis. Of three sites it is on the one that is lowest at a charge of +1, by 0.39 and 0.66 eV in PBEsol. Its other charges were started only there, and on another site its levels may differ. Of the five sites that Sn has, only three were calculated.", "The band edges are HSE06's, by our DFT code, 4.9 eV apart. Aligned by the mean electrostatic potential, HSE06's valence-band top lies 0.38 eV below r²SCAN+rVV10's, and its conduction-band bottom 0.36 eV above r²SCAN+rVV10's, whose gap is 4.19 eV with the supercell's settings. These values leave out spin–orbit coupling, which narrows the ground state's gap by 0.03 eV. Unless it is said below, a deep level stays put while those edges move, so its depth changes by that edge's shift.", "The defect's levels aren't settled, since at a charge of +3 and −3 the whole cell rearranged. Started from the same rearrangement, the perfect supercell gains nothing that matters in PBEsol, so the rearrangement is the defect's own, and reaches too far for this cell.", "The study goes on without counting those runs of the defect, so none of the numbers below is settled. That leaves no calculated state at a charge of +3 and −3, though one there may be stable. It may lie far lower, so any formation energy below may be far too high, and any charge beyond those that were calculated is a guess. As the Fermi level rises through the gap, the defect's charge goes from +2 to +1, then 0, then −1, then −2. (+2/+1) lies 0.68 eV above the valence-band top and 4.25 eV below the conduction-band bottom. (+1/0) lies 0.73 eV above the valence-band top and 4.19 eV below the conduction-band bottom. (0/−1) lies 3.38 eV above the valence-band top and 1.55 eV below the conduction-band bottom. (−1/−2) lies 3.72 eV above the valence-band top and 1.20 eV below the conduction-band bottom.", "At a charge of +1, with four unpaired electrons and 75% of the atoms' spin on one Co, it has 5 F at 1.90 to 2.04 Å, where Sn had 5 F at 2.14 to 2.59 Å, and lies 0.6 Å off the site, and one F atom has moved 1.4 Å towards the defect's site. At a charge of 0, with three unpaired electrons and 93% of the atoms' spin on one Co, it has 5 F at 1.93 to 2.05 Å, where Sn had 5 F at 2.14 to 2.59 Å, and lies 0.5 Å off the site, and 2 F atoms have moved 1.0 to 1.4 Å off their sites. At a charge of +2, with five unpaired electrons and 65% of the atoms' spin on one Co, it has 5 F at 1.84 to 2.01 Å, where Sn had 5 F at 2.14 to 2.59 Å, and lies 0.6 Å off the site, and 3 F atoms have moved 1.6 to 1.8 Å off their sites. At a charge of −1, with two unpaired electrons and 90% of the atoms' spin on one Co, it has 4 F at 1.91 to 2.10 Å, where Sn had 5 F at 2.14 to 2.59 Å (of which 1 F is now 3.04 Å away), and lies 0.7 Å off the site, and one F atom has moved 1.9 Å off its site. At a charge of −2, with three unpaired electrons and 88% of the atoms' spin on one Co, it has 4 F at 1.90 to 2.08 Å, where Sn had 5 F at 2.14 to 2.59 Å (of which 1 F is now 3.09 Å away), and lies 0.9 Å off the site, and one F atom has moved 2.2 Å off its site.", "Formation energy, not settled: 0.90 eV with the Fermi level in mid-gap (−0.51 eV at the valence-band top and −1.85 eV at the conduction-band bottom), under the conditions of growth that favour the defect most, with chemical potentials, counted from the elements at 0 K, of 0.00 eV for Co and −0.56 eV for Sn, in equilibrium with solid SnF₂ from our own calculations and solid CoF₂ from the Materials Project. Where the energy is below zero, the defect would form until it had moved the Fermi level.", "At a charge of −1 the defect can capture a hole from the valence-band top, which frees 3.38 eV. Its luminescence isn't settled, since its levels aren't, so these numbers are only for information. The atoms then rearrange, by 17.7 amu^½ Å in mass-weighted distance, and give 2.02 eV to phonons, so the emission peaks at 1.36 eV. Of that relaxation, 0.39 eV is the correction for the cell's size, mostly for the ions' polarisation beyond it. The motion and its forces are only those within the cell. An atom moves by 1.5 Å or more, so that distance is too long if a like site lies nearer. By the forces that set off that motion, the phonons' mean energy is 32 meV, and so the Huang–Rhys factor is 63. That makes the band 0.60 eV wide at half its height in the cold, and 0.81 eV at 300 K. The two states' parabolas cross 0.23 eV up, which is the classical barrier to capture without light. Any error in HSE06's gap passes into these energies.", "At a charge of +3, +1, −1 and −3 at least one starting structure didn't settle, or rearranged the whole cell, and is left out. Where Co has a partly filled d or f shell, its levels are less sure, since r²SCAN misplaces such a shell. The spin isn't settled, since with one unpaired electron the charge of −2 lies only about 0.06 eV higher than with three.", "These further numbers aren't settled. States at a charge of +3 and −3 aren't counted, since the whole cell rearranged. If they are counted, then by r²SCAN+rVV10's own states, at +3, +2, +1, 0, −1, −2 and −3, (+3/0) lies 0.78 eV above the valence-band top, and (−2/−3) lies 1.19 eV below the conduction-band bottom.", "The remaining notes are on the crystal's structure and ground state.", "The crystal's relaxation moved far from the starting structure."]}, "run_times": {"this_property": ["Our DFT code, r²SCAN single point, 2 runs (76 atoms): 9 s (9 k-points) and 35 s (45 k-points) on 16 vCPUs (AMD EPYC).", "Our DFT code, r²SCAN single point with band energies, 4 runs (76 atoms): from 26 s (24 k-points, bands at 4 k-points) to 70 s (9 k-points, bands at 52 k-points) on 16 vCPUs (AMD EPYC), summing to 3.1 min.", "Our DFT code, HSE06 single point with band energies (76 atoms, 9 k-points, bands at 3 k-points): 11 min on 32 vCPUs (AMD EPYC).", "Our DFT code, r²SCAN DFPT Γ-point phonons, permittivity and Born charges with their ground state (76 atoms, 9 k-points, further k-points of its own for the field's response): 6.0 min on 16 vCPUs (AMD EPYC).", "pydefect, finite-size charge corrections, 46 runs: 2 to 4 s each on 4 vCPUs, summing to 1.9 min.", "Its runs, timed or not, include those on the perfect crystal, and any on an element, but not those behind its hull of competing phases."]}}